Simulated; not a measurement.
{"material": "NiBi₂ on 6H-SiC(0001)", "family": "contacts to silicon carbide", "design": {"semiconductor": "6H-SiC", "face": "(0001)", "contact": "NiBi2"}, "name": "NiBi₂ on 6H-SiC(0001)", "semiconductor": "6H-SiC", "semiconductor_face": "(0001)", "contact": "NiBi2", "contact_structure": "relaxed from COD 4003075", "contact_space_group": "C2/m", "spin": "none, so any magnetic order is left out", "terminating_element": null, "segregated_element": null, "method": "Periodic cells of alternating semiconductor and contact, each with two interfaces and its own orientation of the contact, which takes the strain. The learned potential PET-MAD chose each cell's endings and arrangement. Our DFT code then relaxed all but the semiconductor's middle in r²SCAN (PAW, 480 eV). A barrier joins r²SCAN's Fermi level to the bulk's HSE06 band edges through the electrostatic potential in that middle, with spin–orbit coupling in the valence edge. It is the named face's, and the interface energy is the mean of that face's and the opposite one's. The interface energy is against the bulk semiconductor and the strained contact, whose strain energy is the learned potential's, at the chemical potentials given, which are in the middle of any range that is left free, and against the pure element for any added atoms. That with no reservoir has each cell at the potentials that favour it least, of those that the two crystals allow. A relaxation has settled once its forces are under 0.12 eV/Å and the next step promises under 0.03 eV, or once they are under 0.35 eV/Å and two steps have gained under 0.03 eV.", "check_against_measurements": {"summary": "This method failed its comparison with measurements on such contacts. Against 8 published barriers of cleanly laid or reacted contacts on bare 6H-SiC, it was 0.39 eV off (root mean square), and 0.18 eV too high on average. Seven more, on oxygen-covered 3C-SiC, were 0.71 eV too low. Over all 15, the difference between two contacts was 0.51 eV off, which is worse than the 0.41 eV of predicting none, and had the right sign in only 12 of 23 pairs that differ by 0.2 eV or more. Most compounds, and interface energies, are unchecked. The calculated gaps are 0.11 to 0.14 eV under the measured ones in Hara's thesis (Kyoto University). So these values are this method's, and aren't known to be a real contact's.", "properties": {}}, "notes": ["with one cell, the barrier is that of the arrangement found, and another search could give a different one", "on this polar face the barrier is rough, as the potential's slope in the semiconductor's middle is followed in a straight line to the face", "every interface is clean and at 0 K; the search lets the outer 3 to 4 Å of each crystal mix, which for a reactive metal can take up most or all of the contact, as that may be only 11 Å thick", "the search is short and can miss the lowest arrangement, and the barriers have no image lowering or band bending", "the k-mesh is shifted to leave out the zone's centre, so states at a band's very edge aren't sampled; a negative barrier means that the Fermi level lies in the band, and its size is rough", "VASP supplied the band edges' small steps from the k-mesh to the true extrema, and the spin–orbit shift", "the search could add or remove outer atoms, so the element that meets the contact needn't be the one that usually ends this face"], "electron_barrier_eV": 1.08, "hole_barrier_eV": 1.83, "hse06_band_gap_eV": 2.91, "interface_energy_J_per_m2": 1.08, "interface_energy_with_no_reservoir_J_per_m2": 1.45, "values_are": "means over the cells", "cells_without_a_result": 0, "barrier_standard_error_eV": 0.27, "barrier_standard_error_is": "from the 0.27 eV by which such a contact's cells usually scatter", "chemical_potentials_against_the_elements_eV": {"Si": -0.36, "C": -0.36, "Ni": 0.02, "Bi": 0.02}, "cells": [{"contact_face": "(100)", "contact_strains_percent": [1.0, -4.1], "area_angstrom2": 65.6, "formula": "C64Bi24Ni22Si72", "electron_barrier_eV": 1.08, "hole_barrier_eV": 1.83, "interface_energy_J_per_m2": 1.08, "rough_electron_barrier_at_the_opposite_face_eV": 1.18, "k_mesh": [6, 2, 1], "largest_force_eV_per_angstrom": 0.055, "relaxation_settled": true, "thickest_mixed_layer_angstrom": 0.0, "contact_atoms": 46, "contact_atoms_over_3.6_angstrom_from_the_semiconductors": 23, "structure_from_the_learned_potential": {"lattice_angstrom": [[0.0, 5.329, 0.0], [-12.307, 0.0, 0.0], [-2.305, 1.193, 37.312]], "species": ["Bi", "Bi", "Bi", "Bi", "Bi", "Bi", "Ni", "Ni", "Ni", "Ni", "Ni", "Ni", "Ni", "Ni", "Si", "Si", "Si", "Si", "Si", "Si", "Si", "Si", "C", "C", "C", "C", "C", "C", "C", "C", "Si", "Si", "Si", "Si", "Si", "Si", "Si", "Si", "C", "C", "C", "C", "C", "C", "C", "C", "Si", "Si", "Si", "Si", "Si", "Si", "Si", "Si", "C", "C", "C", "C", "C", "C", "C", "C", "Si", "Si", "Si", "Si", "Si", "Si", "Si", "Si", "C", "C", "C", "C", "C", "C", "C", "C", "Si", "Si", "Si", "Si", "Si", "Si", "Si", "Si", "C", "C", "C", "C", "C", "C", "C", "C", "Si", "Si", "Si", "Si", "Si", "Si", "Si", "Si", "C", "C", "C", "C", "C", "C", "C", "C", "Si", "Si", "Si", "Si", "Si", "Si", "Si", "Si", "C", "C", "C", "C", "C", "C", "C", "C", "Si", "Si", "Si", "Si", "Si", "Si", "Si", "Si", "C", "C", "C", "C", "C", "C", "C", "C", "Si", "Si", "Si", "Si", "Si", "Si", "Si", "Si", "Ni", "Ni", "Ni", "Ni", "Ni", "Ni", "Ni", "Ni", "Bi", "Bi", "Bi", "Bi", "Bi", "Bi", "Bi", "Bi", "Bi", "Bi", "Bi", "Bi", "Ni", "Ni", "Ni", "Ni", "Ni", "Ni", "Bi", "Bi", "Bi", "Bi", "Bi", "Bi"], "cartesian_positions_angstrom": [[-11.334, 4.427, -13.396], [-5.372, 2.007, -13.357], [-9.298, 1.93, -13.342], [-7.379, 4.42, -13.251], [-1.11, 1.781, -12.966], [-3.455, 4.462, -12.768], [-11.538, 2.731, -11.263], [-10.186, 0.698, -11.222], [-9.231, 3.706, -11.196], [-5.691, 3.652, -11.108], [-0.178, 5.147, -11.106], [-7.581, 0.574, -11.081], [-4.846, 0.889, -11.031], [-2.058, 3.099, -10.87], [-0.487, 1.677, -9.806], [-8.982, 1.893, -9.827], [-10.842, 4.395, -9.81], [-4.14, 4.496, -9.763], [-7.527, 4.135, -9.791], [-6.309, 1.906, -9.747], [-3.108, 1.537, -9.687], [-1.698, 4.776, -9.558], [-0.063, 1.769, -7.914], [-9.225, 1.782, -7.929], [-10.779, 4.438, -7.919], [-4.552, 4.436, -7.872], [-7.662, 4.42, -7.907], [-6.159, 1.783, -7.858], [-3.113, 1.769, -7.801], [-1.53, 4.462, -7.743], [-10.793, 2.649, -7.315], [-9.215, 5.324, -7.308], [-6.125, 5.321, -7.282], [-4.626, 2.672, -7.224], [-1.565, 2.668, -7.21], [-12.297, 0.014, -7.217], [-7.696, 2.659, -7.229], [-3.077, 0.01, -7.146], [-9.226, -0.003, -5.391], [-10.775, 2.658, -5.393], [-6.148, 5.326, -5.37], [-7.699, 2.663, -5.345], [-3.081, 5.332, -5.287], [-4.625, 2.671, -5.334], [0.015, 0.006, -5.334], [-1.542, 2.662, -5.327], [-10.759, 4.435, -4.732], [0.003, 1.78, -4.716], [-7.691, 4.442, -4.731], [-9.237, 1.772, -4.734], [-4.623, 4.441, -4.705], [-6.158, 1.773, -4.72], [-1.532, 4.442, -4.706], [-3.084, 1.784, -4.7], [-10.768, 4.441, -2.831], [0.0, 1.776, -2.831], [-7.692, 4.441, -2.831], [-9.23, 1.776, -2.831], [-4.615, 4.441, -2.831], [-6.153, 1.776, -2.831], [-1.538, 4.441, -2.831], [-3.077, 1.776, -2.831], [0.0, 3.553, -2.204], [-1.538, 0.888, -2.204], [-9.23, 3.553, -2.204], [-10.768, 0.888, -2.204], [-6.153, 3.553, -2.204], [-7.692, 0.888, -2.204], [-3.077, 3.553, -2.204], [-4.615, 0.888, -2.204], [0.0, 3.553, -0.317], [-1.538, 0.888, -0.317], [-9.23, 3.553, -0.317], [-10.768, 0.888, -0.317], [-6.153, 3.553, -0.317], [-7.692, 0.888, -0.317], [-3.077, 3.553, -0.317], [-4.615, 0.888, -0.317], [-9.23, 0.0, 0.314], [-10.768, 2.664, 0.314], [-6.153, 5.329, 0.314], [-7.692, 2.664, 0.314], [-3.077, 5.329, 0.314], [-4.615, 2.664, 0.314], [0.0, 0.0, 0.314], [-1.538, 2.664, 0.314], [-9.23, 0.0, 2.206], [-10.768, 2.664, 2.206], [-6.153, 5.329, 2.206], [-7.692, 2.664, 2.206], [-3.077, 5.329, 2.206], [-4.615, 2.664, 2.206], [0.0, 0.0, 2.206], [-1.538, 2.664, 2.206], [0.0, 3.553, 2.831], [-1.538, 0.888, 2.831], [-9.23, 3.553, 2.831], [-10.768, 0.888, 2.831], [-6.153, 3.553, 2.831], [-7.692, 0.888, 2.831], [-3.077, 3.553, 2.831], [-4.615, 0.888, 2.831], [0.0, 3.554, 4.722], [-1.537, 0.893, 4.718], [-9.231, 3.55, 4.727], [-10.766, 0.888, 4.725], [-6.153, 3.551, 4.724], [-7.693, 0.882, 4.726], [-3.075, 3.557, 4.719], [-4.616, 0.89, 4.72], [-10.77, 4.441, 5.351], [0.002, 1.777, 5.345], [-7.692, 4.433, 5.354], [-9.228, 1.774, 5.353], [-4.615, 4.443, 5.341], [-6.157, 1.774, 5.348], [-1.537, 4.448, 5.339], [-3.076, 1.78, 5.337], [-3.075, 1.785, 7.224], [-1.538, 4.458, 7.233], [-4.612, 4.446, 7.233], [-12.307, 1.781, 7.238], [-6.158, 1.771, 7.243], [-10.773, 4.442, 7.249], [-7.692, 4.424, 7.254], [-9.227, 1.772, 7.252], [-1.539, 2.684, 7.846], [-3.078, 0.015, 7.851], [-4.616, 2.665, 7.846], [-12.308, 0.012, 7.871], [-6.153, 5.324, 7.864], [-10.769, 2.661, 7.867], [-9.228, 5.324, 7.87], [-7.691, 2.645, 7.896], [-1.544, 2.709, 9.736], [-4.618, 2.657, 9.738], [-3.078, 0.029, 9.746], [-6.155, 5.299, 9.774], [-9.224, 5.295, 9.774], [-10.771, 2.646, 9.769], [-0.021, 0.016, 9.792], [-7.695, 2.596, 9.803], [-7.689, 4.405, 10.341], [-4.611, 4.415, 10.365], [-10.766, 4.413, 10.376], [-3.055, 1.825, 10.382], [-0.043, 1.813, 10.413], [-1.562, 4.466, 10.43], [-6.097, 1.723, 10.47], [-9.274, 1.715, 10.494], [-7.622, 2.801, 11.924], [-3.315, 0.117, 11.927], [-11.817, 0.17, 12.026], [-11.61, 2.924, 12.264], [-3.546, 2.935, 12.319], [-1.432, 1.604, 12.594], [-5.542, 1.493, 12.709], [-9.644, 1.503, 12.754], [-5.656, 4.201, 13.255], [-9.538, 4.218, 13.277], [-1.42, 4.17, 13.45], [-7.58, 1.537, 14.362], [-3.49, 1.38, 14.43], [-11.701, 1.439, 14.464], [-3.487, 3.891, 16.844], [-7.555, 3.922, 16.801], [-11.674, 3.918, 16.828], [-5.51, 1.307, 17.717], [-9.613, 1.323, 17.682], [-1.435, 1.311, 17.708], [-5.516, 4.037, 18.668], [-9.62, 4.05, 18.62], [-1.43, 4.049, 18.646], [-3.476, 2.404, 19.092], [-7.564, 2.421, 19.049], [-11.682, 2.406, 19.05], [-3.478, 5.105, 20.158], [-7.57, 5.113, 20.124], [-11.667, 5.115, 20.104], [-5.535, 2.541, 20.907], [-9.622, 2.532, 20.833], [-1.412, 2.554, 20.872]]}, "structure_relaxed_in_r2scan": {"lattice_angstrom": [[0.0, 5.329, 0.0], [-12.307, 0.0, 0.0], [-2.616, 1.339, 37.271]], "species": ["Bi", "Bi", "Bi", "Bi", "Bi", "Bi", "Ni", "Ni", "Ni", "Ni", "Ni", "Ni", "Ni", "Ni", "Si", "Si", "Si", "Si", "Si", "Si", "Si", "Si", "C", "C", "C", "C", "C", "C", "C", "C", "Si", "Si", "Si", "Si", "Si", "Si", "Si", "Si", "C", "C", "C", "C", "C", "C", "C", "C", "Si", "Si", "Si", "Si", "Si", "Si", "Si", "Si", "C", "C", "C", "C", "C", "C", "C", "C", "Si", "Si", "Si", "Si", "Si", "Si", "Si", "Si", "C", "C", "C", "C", "C", "C", "C", "C", "Si", "Si", "Si", "Si", "Si", "Si", "Si", "Si", "C", "C", "C", "C", "C", "C", "C", "C", "Si", "Si", "Si", "Si", "Si", "Si", "Si", "Si", "C", "C", "C", "C", "C", "C", "C", "C", "Si", "Si", "Si", "Si", "Si", "Si", "Si", "Si", "C", "C", "C", "C", "C", "C", "C", "C", "Si", "Si", "Si", "Si", "Si", "Si", "Si", "Si", "C", "C", "C", "C", "C", "C", "C", "C", "Si", "Si", "Si", "Si", "Si", "Si", "Si", "Si", "Ni", "Ni", "Ni", "Ni", "Ni", "Ni", "Ni", "Ni", "Bi", "Bi", "Bi", "Bi", "Bi", "Bi", "Bi", "Bi", "Bi", "Bi", "Bi", "Bi", "Ni", "Ni", "Ni", "Ni", "Ni", "Ni", "Bi", "Bi", "Bi", "Bi", "Bi", "Bi"], "cartesian_positions_angstrom": [[-11.4, 4.372, -13.388], [-5.244, 2.1, -13.412], [-9.26, 1.926, -13.286], [-7.347, 4.377, -13.181], [-1.044, 1.759, -13.102], [-3.382, 4.429, -12.704], [-11.514, 2.744, -11.265], [-10.178, 0.725, -11.145], [-9.254, 3.738, -11.188], [-5.613, 3.636, -11.082], [-0.179, 5.151, -11.075], [-7.595, 0.522, -11.041], [-4.897, 0.914, -11.048], [-1.845, 2.983, -10.922], [-0.36, 1.638, -9.774], [-8.931, 1.931, -9.806], [-10.849, 4.387, -9.796], [-4.212, 4.602, -9.71], [-7.522, 4.094, -9.77], [-6.342, 1.915, -9.74], [-3.091, 1.544, -9.738], [-1.75, 4.69, -9.583], [-0.048, 1.759, -7.898], [-9.22, 1.789, -7.919], [-10.785, 4.433, -7.918], [-4.568, 4.456, -7.849], [-7.663, 4.423, -7.897], [-6.164, 1.79, -7.859], [-3.104, 1.77, -7.836], [-1.543, 4.453, -7.756], [-10.785, 2.646, -7.304], [-9.216, 5.326, -7.314], [-6.137, 5.335, -7.269], [-4.621, 2.672, -7.241], [-1.564, 2.663, -7.224], [-12.307, -0.0, -7.221], [-7.694, 2.664, -7.212], [-3.075, 0.018, -7.147], [-9.228, -0.001, -5.388], [-10.775, 2.66, -5.384], [-6.152, 5.33, -5.36], [-7.699, 2.665, -5.332], [-3.081, 5.336, -5.289], [-4.622, 2.671, -5.342], [0.011, 0.001, -5.336], [-1.544, 2.66, -5.332], [-10.761, 4.436, -4.733], [0.001, 1.777, -4.721], [-7.694, 4.446, -4.729], [-9.239, 1.772, -4.733], [-4.624, 4.442, -4.71], [-6.156, 1.776, -4.72], [-1.533, 4.44, -4.71], [-3.083, 1.785, -4.704], [-10.768, 4.441, -2.831], [0.0, 1.776, -2.831], [-7.692, 4.441, -2.831], [-9.23, 1.776, -2.831], [-4.615, 4.441, -2.831], [-6.153, 1.776, -2.831], [-1.538, 4.441, -2.831], [-3.077, 1.776, -2.831], [0.0, 3.553, -2.204], [-1.538, 0.888, -2.204], [-9.23, 3.553, -2.204], [-10.768, 0.888, -2.204], [-6.153, 3.553, -2.204], [-7.692, 0.888, -2.204], [-3.077, 3.553, -2.204], [-4.615, 0.888, -2.204], [0.0, 3.553, -0.317], [-1.538, 0.888, -0.317], [-9.23, 3.553, -0.317], [-10.768, 0.888, -0.317], [-6.153, 3.553, -0.317], [-7.692, 0.888, -0.317], [-3.077, 3.553, -0.317], [-4.615, 0.888, -0.317], [-9.23, 0.0, 0.314], [-10.768, 2.664, 0.314], [-6.153, 5.329, 0.314], [-7.692, 2.664, 0.314], [-3.077, 5.329, 0.314], [-4.615, 2.664, 0.314], [0.0, 0.0, 0.314], [-1.538, 2.664, 0.314], [-9.23, 0.0, 2.206], [-10.768, 2.664, 2.206], [-6.153, 5.329, 2.206], [-7.692, 2.664, 2.206], [-3.077, 5.329, 2.206], [-4.615, 2.664, 2.206], [0.0, 0.0, 2.206], [-1.538, 2.664, 2.206], [0.0, 3.553, 2.831], [-1.538, 0.888, 2.831], [-9.23, 3.553, 2.831], [-10.768, 0.888, 2.831], [-6.153, 3.553, 2.831], [-7.692, 0.888, 2.831], [-3.077, 3.553, 2.831], [-4.615, 0.888, 2.831], [-0.003, 3.553, 4.721], [-1.539, 0.89, 4.716], [-9.233, 3.548, 4.723], [-10.769, 0.886, 4.722], [-6.156, 3.55, 4.719], [-7.696, 0.881, 4.721], [-3.078, 3.555, 4.718], [-4.618, 0.89, 4.717], [-10.771, 4.439, 5.352], [-0.001, 1.776, 5.346], [-7.695, 4.432, 5.352], [-9.23, 1.772, 5.354], [-4.618, 4.443, 5.343], [-6.162, 1.773, 5.346], [-1.54, 4.446, 5.345], [-3.078, 1.777, 5.339], [-3.078, 1.78, 7.223], [-1.544, 4.452, 7.238], [-4.618, 4.444, 7.23], [-12.311, 1.778, 7.234], [-6.165, 1.768, 7.234], [-10.776, 4.438, 7.245], [-7.696, 4.422, 7.245], [-9.23, 1.766, 7.248], [-1.541, 2.674, 7.856], [-3.085, 0.012, 7.863], [-4.624, 2.66, 7.84], [-12.311, 0.009, 7.874], [-6.162, 5.321, 7.867], [-10.772, 2.656, 7.87], [-9.23, 5.317, 7.877], [-7.696, 2.644, 7.899], [-1.546, 2.69, 9.741], [-4.631, 2.648, 9.713], [-3.089, 0.024, 9.757], [-6.164, 5.296, 9.767], [-9.231, 5.288, 9.774], [-10.773, 2.633, 9.763], [-0.027, 0.008, 9.785], [-7.698, 2.591, 9.803], [-7.695, 4.403, 10.367], [-4.629, 4.397, 10.358], [-10.774, 4.401, 10.374], [-3.077, 1.836, 10.403], [-0.042, 1.798, 10.446], [-1.564, 4.45, 10.411], [-6.104, 1.722, 10.46], [-9.274, 1.712, 10.498], [-7.596, 2.815, 11.943], [-3.282, 0.074, 11.898], [-11.723, 0.141, 12.099], [-11.595, 2.898, 12.303], [-3.454, 2.904, 12.372], [-1.366, 1.542, 12.632], [-5.469, 1.492, 12.674], [-9.629, 1.498, 12.747], [-5.611, 4.174, 13.218], [-9.495, 4.188, 13.3], [-1.372, 4.148, 13.46], [-7.535, 1.482, 14.342], [-3.444, 1.325, 14.429], [-11.619, 1.422, 14.523], [-3.455, 3.874, 16.797], [-7.556, 3.913, 16.704], [-11.667, 3.919, 16.775], [-5.52, 1.326, 17.692], [-9.606, 1.335, 17.671], [-1.414, 1.327, 17.703], [-5.513, 4.024, 18.58], [-9.601, 4.028, 18.57], [-1.41, 4.035, 18.589], [-3.461, 2.48, 19.09], [-7.557, 2.5, 19.021], [-11.67, 2.481, 19.052], [-3.473, 5.151, 20.08], [-7.559, 5.153, 20.058], [-11.639, 5.155, 20.054], [-5.515, 2.608, 20.849], [-9.599, 2.58, 20.816], [-1.395, 2.633, 20.854]]}}], "notes_on_the_results": {"notes": ["the search could add or remove atoms at the chemical potentials given, as if from a reservoir, and the interface energy includes what that gained; had the two crystals been their only source, with pure elements left over, the same cells would give 1.45 J/m², or less if those elements reacted in turn"]}, "run_times": ["structure search with the learned potential PET-MAD, 4 runs (182 to 212 atoms): 823 to 1,212 s each on 16 vCPUs (AMD EPYC, Intel Xeon).", "r²SCAN relaxation in our DFT code (182 atoms): 339 s on 16 vCPUs (AMD EPYC).", "r²SCAN single point in our DFT code (182 atoms): 729 s on 16 vCPUs (AMD EPYC)."]}